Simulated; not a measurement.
{"formula": "Ti4Nb2C3As3", "space_group": "C2/c", "property": "Bader charges", "method": {"name": "r²SCAN, with Bader's analysis of the density", "program": "our DFT code", "known_error": "In our tests on over 100 crystals, our DFT code's and VASP's mean charges of an element differed by 0.01 e in the median, and by about 0.3 e at most, in perchlorates, where our DFT code's match a calculation with all the electrons."}, "notes": ["A Bader charge is not an oxidation state: in a salt it's usually smaller, and in an alloy it also counts how the atoms share the space.", "Our own script averages the atoms' charges, and gives any maximum of the density on a bond between two like atoms of a non-metal or metalloid to those atoms.", "Electrons between the atoms, as in an electride, count as an atom's unless the density has a maximum there."], "structure": {"cell": {"a": 9.774, "b": 5.652, "c": 12.268, "beta": 105.39}, "sites": [["Ti", "8f", 0.1154, 0.0808, 0.0959], ["Ti", "8f", 0.2168, 0.0848, 0.4041], ["Nb", "8f", 0.0522, 0.4158, 0.9034], ["C", "4c", 0.25, 0.25, 0], ["C", "8f", 0.085, 0.2453, 0.5], ["As", "4e", 0, 0.9261, 0.25], ["As", "8f", 0.1716, 0.4116, 0.2503]], "relaxed_in": "r²SCAN", "starting_structure": "a calculated one from the Open Quantum Materials Database"}, "values": {"mean_charges_e": {"Ti": 1.59, "Nb": 1.53, "C": -1.96, "As": -1.18}, "mean_basin_volumes_Å3": {"Ti": 9.0, "Nb": 12.5, "C": 13.3, "As": 20.8}}, "ground_state": {"method": "r²SCAN", "program": "our DFT code", "energy_above_hull_meV_per_atom": 0, "magnetic_order": "none"}, "run_times": {"this_property": ["Our DFT code, r²SCAN single point with Bader charges (24 atoms, 288 k-points): 50 s on 16 vCPUs (Intel Xeon)."]}}